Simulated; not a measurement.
{"material": "amorphous SiO₂/largely crystalline HfO₂ with an oxide layer of 75% Dy and 25% Lu", "family": "dipole layers between amorphous silica and largely crystalline hafnia", "design": {"dopant": "Dy", "codopant": "Lu", "share": 25}, "added_cations_1e14_per_cm2": {"Dy": 5.44, "Lu": 1.81}, "method": "Learned potentials made this structure. NEP89 quenched the two films, and PET-MAD relaxed them, and then, with every mass set to 25 u, melted the middle of the stack at 5000 K, held it at 3200 K for 4.5 ps, cooled it to 1400 K in 9 ps and then to 100 K, and relaxed it. r²SCAN in our DFT code at 500 eV (PAW, Γ point, dipole correction) then relaxed it for up to 12 steps, towards 0.12 eV/Å. Atoms tagged 0 stayed where the potentials put them, and those tagged 2 moved as one body. The undoped stacks' and crystalline oxides' values were calculated beforehand in our DFT code, with the same PAW files. A threshold shift is the vacuum step of a blank, which is the same stack with a layer of HfO₂, less this stack's. The learned potential is poor for open 4f shells, so it melted Y in place of Dy, and only the DFT relaxation tells the two apart. There Dy is trivalent, with its 4f electrons held in the core, so their levels are left out of the gap.", "check_against_measurements": "This method missed its check: for six elements, differences between mean shifts were 0.32 V off, where 0.25 was allowed and predicting no change gives 0.44. That supports a large change's direction, and not its size. The other quantities are unchecked. Measured with Dy alone, in other stacks: about −0.25 V from a 1 nm cap, of which an unknown share reached the interface (Van Elshocht et al., Journal of Vacuum Science and Technology B 27, 209, 2009). No measured shift was compared for Lu.", "limits": "There is no silicon channel, gate metal or fixed charge, and the layer was put at the interface by hand. The potentials have no explicit long-range electrostatics. PET-MAD's energies favour large dipoles more than r²SCAN's do, so it probably exaggerates differences between layers. The slab's free faces can set its gap. The melt's height is fixed by an assumed volume for each oxide, which the added thickness mostly repeats.", "note": "This is one small glass. Its step scatters from glass to glass by 0.6 to 1.2 V, depending on the layer, so only the mean of many is a prediction. A state's shares are as our DFT code divides it among the atoms, and another division would give other shares.", "caution": "Some of these results are doubtful; see the notes after them.", "zero_of_the_shifts": "The blank only adds HfO₂ to HfO₂, which should shift nothing, yet its vacuum step lies 0.26 ± 0.05 V from that of the stack with no layer, for an unknown cause. So the zero of these shifts is unsure by about that much, and those from the blank were mostly more negative than the measured ones.", "threshold_shift_of_all_cells_V": {"mean": -0.38, "standard_error": 0.07, "cells": 128, "mean_from_the_stack_with_no_layer": -0.116}, "r2SCAN": {"vacuum_step_hafnia_less_silica_eV": -2.338, "slab_gap_eV": 3.496, "highest_filled_state_shares": {"O": 0.94, "Si": 0.03, "Hf": 0.0, "Lu": 0.0, "Dy": 0.03}, "lowest_empty_state_shares": {"O": 0.39, "Si": 0.0, "Hf": 0.61, "Lu": 0.0, "Dy": 0.0}, "threshold_shift_V": 1.422, "largest_force_left_eV_per_angstrom": 0.506, "dopants": {"Dy": {"effective_coordination_number": 5.17, "oxygen_bond_angstrom": 2.241, "share_of_its_oxygens_on_Si": 0.57, "share_of_its_oxygens_on_Hf": 0.54}, "Lu": {"effective_coordination_number": 6.79, "oxygen_bond_angstrom": 2.306, "share_of_its_oxygens_on_Si": 0.31, "share_of_its_oxygens_on_Hf": 0.77}}, "Si_O_Si_bridges": 38, "oxygens_on_one_Si": 20, "O_O_bonds": 0}, "structure_from_the_learned_potentials": {"cell_angstrom": [10.5, 10.5, 29.0], "elements": "O O O O O O O O O O Si O O Si O Si O Si Si Si O O Si O Si Si O O O O O O O O O Si Si Si Si O O O O Si Si Si Si O O O O O O Si O Si Si Si O Si Si O O O Si O O O O O O O O O Hf O O Hf O O O O Hf Hf O Hf Hf O O O O O O O Hf Hf Hf O O O Hf O O O O Hf O O O O O Hf Hf O O O O Hf O O O Hf Hf O O Hf Hf O O O Hf O Hf O O Hf Hf O Hf O Hf O O O Lu O O O O O O O Dy O Dy Dy O O O Dy Lu O Dy Dy", "tags": "11111101011001100110110011000111111010000000110010101101010001010100000021221212222211112112111112211221111222121222221121212211222221111121221111111111111111111111", "positions_angstrom": [[6.435, 3.002, 15.217], [3.793, 4.624, 12.777], [9.064, 9.698, 10.716], [1.751, 3.156, 11.65], [9.62, 2.998, 15.586], [0.389, 8.012, 18.042], [4.453, 9.65, 6.833], [10.194, 8.063, 15.578], [8.537, 1.467, 6.385], [9.987, 3.914, 10.428], [4.382, 6.119, 12.534], [7.376, 3.233, 5.072], [0.946, 4.693, 7.074], [2.287, 4.026, 12.949], [5.722, 0.277, 10.761], [6.876, 3.673, 8.995], [5.668, 2.308, 6.597], [4.98, 0.399, 12.206], [1.12, 3.896, 10.276], [7.638, 4.477, 6.113], [7.516, 4.682, 10.075], [6.984, 2.116, 9.455], [7.037, 1.801, 5.857], [3.736, 7.984, 8.892], [6.569, 1.38, 14.792], [10.174, 10.23, 9.662], [4.227, 7.091, 6.486], [0.634, 2.072, 6.665], [2.06, 8.692, 6.967], [9.238, 6.481, 10.966], [2.258, 3.138, 14.317], [6.241, 8.127, 10.39], [6.059, 0.979, 13.313], [0.921, 0.385, 10.39], [10.405, 1.404, 13.542], [10.15, 5.696, 7.097], [6.196, 6.98, 14.95], [1.544, 3.213, 7.403], [5.978, 0.838, 9.244], [6.539, 0.26, 5.48], [0.088, 8.867, 8.799], [5.784, 6.479, 8.462], [7.687, 3.846, 7.611], [4.573, 2.698, 7.723], [3.13, 8.774, 13.171], [5.071, 7.296, 9.689], [0.469, 8.68, 7.217], [9.09, 5.178, 5.972], [4.529, 6.354, 10.946], [5.279, 3.87, 8.637], [4.597, 9.349, 12.71], [10.352, 9.984, 6.441], [1.593, 5.422, 10.406], [9.226, 7.174, 14.657], [9.738, 0.863, 8.572], [9.677, 1.415, 14.935], [5.798, 6.813, 6.855], [9.068, 5.196, 10.023], [4.536, 1.378, 8.678], [9.944, 0.983, 6.971], [3.575, 8.362, 7.303], [2.758, 8.371, 16.937], [6.461, 5.6, 6.026], [7.768, 7.583, 18.644], [6.073, 9.755, 6.696], [3.646, 1.239, 12.283], [9.519, 5.755, 8.59], [6.605, 8.215, 6.544], [3.15, 3.108, 7.062], [6.627, 10.364, 8.112], [1.504, 2.949, 8.99], [10.481, 7.232, 6.7], [4.496, 1.303, 22.111], [7.647, 7.642, 14.58], [0.994, 8.024, 23.501], [0.991, 9.278, 21.917], [4.372, 2.443, 18.087], [6.243, 5.44, 22.4], [7.86, 2.674, 17.71], [0.996, 6.553, 22.113], [6.242, 4.065, 23.87], [7.99, 9.28, 21.918], [9.743, 5.441, 22.4], [4.496, 2.772, 23.502], [2.716, 9.451, 14.605], [0.939, 9.059, 19.834], [2.708, 1.242, 18.522], [4.908, 7.552, 18.688], [7.993, 6.556, 22.11], [0.766, 5.352, 18.315], [9.761, 7.9, 20.257], [0.997, 4.027, 21.921], [8.161, 5.093, 18.057], [6.22, 10.065, 20.182], [1.044, 3.865, 19.728], [9.643, 6.549, 18.776], [4.274, 9.036, 19.851], [2.745, 1.625, 23.928], [2.743, 4.066, 23.879], [4.631, 4.961, 18.065], [7.991, 3.761, 19.774], [9.739, 1.626, 23.928], [2.745, 6.876, 23.928], [6.319, 5.266, 20.122], [1.207, 2.585, 18.092], [7.936, 4.061, 16.216], [9.632, 5.218, 20.302], [6.243, 9.316, 23.876], [7.994, 1.308, 22.102], [4.494, 6.555, 22.109], [9.714, 2.763, 19.819], [9.741, 0.19, 22.401], [4.464, 3.769, 19.759], [6.242, 6.874, 23.927], [9.743, 6.876, 23.926], [4.5, 9.279, 21.916], [4.491, 4.028, 21.919], [2.743, 0.19, 22.4], [2.769, 2.636, 20.066], [9.782, 10.46, 20.233], [0.993, 1.303, 22.117], [0.988, 9.227, 16.474], [4.495, 8.024, 23.5], [1.111, 10.375, 18.245], [2.744, 9.317, 23.869], [7.994, 2.774, 23.497], [4.1, 9.725, 16.166], [8.076, 10.417, 18.224], [7.994, 4.032, 21.915], [6.248, 1.623, 23.925], [7.993, 8.025, 23.502], [9.742, 4.068, 23.872], [6.246, 0.188, 22.4], [2.726, 10.438, 20.25], [1.862, 9.007, 12.21], [6.244, 6.209, 18.284], [8.13, 9.232, 19.808], [5.696, 6.343, 13.498], [0.994, 2.776, 23.505], [2.803, 5.144, 20.124], [2.744, 5.438, 22.405], [9.738, 9.317, 23.873], [4.378, 10.228, 18.21], [5.242, 8.108, 15.557], [2.794, 6.372, 18.132], [6.287, 2.656, 19.925], [9.706, 7.454, 13.158], [8.12, 0.974, 14.888], [10.377, 0.479, 16.064], [2.557, 4.945, 16.334], [2.577, 7.892, 19.813], [6.499, 5.793, 16.094], [1.534, 0.829, 12.268], [2.962, 0.963, 16.428], [9.801, 1.293, 18.192], [3.799, 3.217, 16.052], [5.714, 0.618, 15.955], [9.268, 5.622, 15.303], [3.236, 7.132, 13.127], [0.881, 6.94, 11.791], [0.785, 4.529, 15.319], [1.188, 5.202, 13.293], [6.243, 1.085, 18.31], [7.982, 8.177, 11.592]]}, "structure_after_r2SCAN": {"cell_angstrom": [10.5, 10.5, 29.0], "elements": "O O O O O O O O O O Si O O Si O Si O Si Si Si O O Si O Si Si O O O O O O O O O Si Si Si Si O O O O Si Si Si Si O O O O O O Si O Si Si Si O Si Si O O O Si O O O O O O O O O Hf O O Hf O O O O Hf Hf O Hf Hf O O O O O O O Hf Hf Hf O O O Hf O O O O Hf O O O O O Hf Hf O O O O Hf O O O Hf Hf O O Hf Hf O O O Hf O Hf O O Hf Hf O Hf O Hf O O O Lu O O O O O O O Dy O Dy Dy O O O Dy Lu O Dy Dy", "tags": "11111101011001100110110011000111111010000000110010101101010001010100000021221212222211112112111112211221111222121222221121212211222221111121221111111111111111111111", "positions_angstrom": [[6.574, 3.118, 14.826], [3.816, 4.615, 12.807], [9.158, 9.718, 10.746], [1.799, 3.211, 11.57], [9.769, 2.977, 15.34], [0.971, 7.933, 17.681], [4.453, 9.65, 6.833], [10.009, 7.972, 15.749], [8.537, 1.467, 6.385], [9.99, 3.927, 10.431], [4.386, 6.089, 12.411], [7.376, 3.233, 5.072], [0.946, 4.693, 7.074], [2.245, 4.084, 12.882], [5.69, 0.154, 10.677], [6.876, 3.673, 8.995], [5.668, 2.308, 6.597], [5.029, 0.488, 12.108], [1.115, 3.922, 10.229], [7.638, 4.477, 6.113], [7.518, 4.685, 10.076], [6.968, 2.118, 9.488], [7.037, 1.801, 5.857], [3.736, 7.984, 8.892], [6.761, 1.5, 14.448], [10.221, 10.244, 9.641], [4.227, 7.091, 6.486], [0.634, 2.072, 6.665], [2.06, 8.692, 6.967], [9.251, 6.468, 11.021], [2.228, 3.146, 14.206], [6.199, 8.058, 10.467], [6.242, 1.125, 12.988], [1.028, 0.42, 10.225], [10.459, 1.552, 13.11], [10.15, 5.696, 7.097], [6.334, 7.045, 14.584], [1.544, 3.213, 7.403], [5.978, 0.838, 9.244], [6.539, 0.26, 5.48], [0.088, 8.867, 8.799], [5.784, 6.479, 8.462], [7.687, 3.846, 7.611], [4.573, 2.698, 7.723], [3.154, 8.794, 12.947], [5.051, 7.271, 9.674], [0.469, 8.68, 7.217], [9.09, 5.178, 5.972], [4.432, 6.258, 10.823], [5.279, 3.87, 8.637], [4.63, 9.529, 12.854], [10.352, 9.984, 6.441], [1.596, 5.444, 10.273], [9.369, 7.208, 14.471], [9.738, 0.863, 8.572], [9.835, 1.5, 14.517], [5.798, 6.813, 6.855], [9.066, 5.202, 10.031], [4.536, 1.378, 8.678], [9.944, 0.983, 6.971], [3.575, 8.362, 7.303], [3.025, 8.558, 16.517], [6.461, 5.6, 6.026], [7.988, 7.781, 18.099], [6.073, 9.755, 6.696], [3.759, 1.4, 12.22], [9.519, 5.755, 8.59], [6.605, 8.215, 6.544], [3.15, 3.108, 7.062], [6.627, 10.364, 8.112], [1.504, 2.949, 8.99], [10.481, 7.232, 6.7], [4.686, 1.532, 21.55], [7.797, 7.617, 14.087], [1.183, 8.253, 22.94], [1.181, 9.506, 21.356], [4.546, 2.646, 17.533], [6.432, 5.668, 21.839], [7.998, 2.835, 17.322], [1.186, 6.781, 21.552], [6.432, 4.293, 23.31], [8.18, 9.508, 21.357], [9.933, 5.67, 21.839], [4.685, 3.001, 22.941], [2.528, 9.48, 14.3], [1.195, 9.225, 19.315], [2.88, 1.431, 17.889], [5.15, 7.779, 18.228], [8.183, 6.784, 21.549], [0.81, 5.357, 17.527], [9.958, 8.138, 19.628], [1.186, 4.255, 21.36], [8.334, 5.26, 17.571], [6.416, 10.313, 19.647], [1.184, 4.05, 19.131], [9.847, 6.771, 18.146], [4.475, 9.271, 19.318], [2.935, 1.853, 23.367], [2.933, 4.294, 23.318], [4.852, 5.202, 17.689], [8.159, 3.952, 19.25], [9.928, 1.855, 23.367], [2.935, 7.105, 23.367], [6.592, 5.501, 19.647], [1.372, 2.774, 17.407], [8.089, 4.176, 15.795], [9.902, 5.458, 19.707], [6.432, 9.545, 23.315], [8.184, 1.536, 21.541], [4.683, 6.783, 21.548], [9.914, 2.956, 19.265], [9.931, 0.419, 21.84], [4.61, 3.939, 19.224], [6.432, 7.102, 23.366], [9.933, 7.104, 23.365], [4.689, 9.508, 21.354], [4.68, 4.256, 21.358], [2.933, 0.419, 21.839], [2.885, 2.831, 19.449], [9.985, 10.677, 19.667], [1.182, 1.531, 21.556], [1.132, 9.232, 16.017], [4.685, 8.252, 22.939], [1.278, 10.482, 17.663], [2.933, 9.546, 23.308], [8.183, 3.003, 22.936], [4.267, 9.897, 15.645], [8.251, 10.595, 17.671], [8.183, 4.26, 21.354], [6.438, 1.852, 23.364], [8.182, 8.253, 22.94], [9.932, 4.296, 23.311], [6.435, 0.416, 21.839], [2.901, 10.684, 19.68], [2.07, 9.019, 11.814], [6.456, 6.415, 17.826], [8.332, 9.441, 19.251], [5.772, 6.341, 13.22], [1.183, 3.004, 22.944], [2.884, 5.351, 19.562], [2.934, 5.666, 21.844], [9.928, 9.546, 23.312], [4.535, 10.431, 17.661], [5.461, 8.212, 15.213], [3.026, 6.613, 17.66], [6.42, 2.881, 19.434], [10.084, 7.727, 13.15], [8.282, 1.058, 14.544], [10.562, 0.442, 15.521], [2.952, 5.134, 15.918], [2.855, 8.108, 19.454], [6.664, 5.873, 15.697], [1.667, 0.86, 12.076], [3.209, 1.141, 15.841], [9.955, 1.462, 17.626], [4.086, 3.372, 15.445], [5.922, 0.724, 15.585], [9.396, 5.611, 14.939], [3.317, 7.175, 13.024], [0.96, 6.988, 11.622], [0.983, 4.527, 15.455], [1.235, 5.3, 13.214], [6.397, 1.277, 17.826], [8.019, 8.192, 11.565]]}, "notes_on_the_results": {"known_limit": "Where our DFT code holds a lanthanide's 4f shell in the core, it uses pslibrary's PAW files with an added f projector. That projector was set by agreement with VASP, so a repeat in VASP isn't wholly independent. "}, "run_times": ["melt and quench of 2 cells with the learned potential PET-MAD, 64 runs (164 atoms): 1,991 to 6,834 s each on 4 vCPUs (AMD EPYC, Intel Xeon).", "r²SCAN relaxation in our DFT code, 128 runs (164 atoms): 151 to 884 s each on 16 vCPUs (AMD EPYC, Intel Xeon).", "HSE06 single point in our DFT code, 4 runs (164 atoms): 485 to 964 s each on 16 vCPUs (AMD EPYC, Intel Xeon)."]}